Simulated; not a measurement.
{"formula": "Ti6SiC4", "space_group": "Cmcm", "property": "orbital make-up of the electronic states", "method": {"name": "r²SCAN, with Löwdin's projections of the states", "program": "our DFT code", "known_error": "In our tests on 61 crystals, our DFT code and VASP agreed within 0.05 eV on a centre and 1 point on a share nine times in ten, but another choice of orbitals often changes a share by 10 to 60% of itself, and typically moves a centre by 0.1 eV, or by 0.3 for an early metal's d and 0.7 for a metal's p."}, "notes": ["Our DFT code projects the states on free atoms' orbitals, made orthogonal by Löwdin's method, and our own script averages over energy, so counts and shares are approximate.", "A shell's centre is the mean energy of the middle 80% of its filled states, over all its element's atoms, and its marks are the means around their 10% and 90% points. Its count includes its share of the bonds, so a formally empty shell has one too.", "Energies are from the Fermi level, and states are counted down to −17 eV. A shell may have gaps between its marks, so its centre is a mean and needn't be a level. Weight in a distant band can pull a mark far out, and the centre too.", "Densities of states are of both spins, and are converged to about 5%, except beside narrow peaks and in dips. Those at the Fermi level are averaged over about 0.1 eV, so beside a steep edge they take in its tail.", "The rest of the states lies in shells that aren't named, such as most elements' outer s, or in no orbital, as between the atoms. Most metals' empty p shells aren't projected on, so their neighbours' counts and shares take in part of that weight."], "structure": {"cell": {"a": 3.111, "b": 10.301, "c": 16.178}, "sites": [["Ti", "4a", 0, 0, 0], ["Ti", "4c", 0, 0.1447, 0.25], ["Ti", "8f", 0, 0.274, 0.5781], ["Ti", "8f", 0, 0.4633, 0.1495], ["Si", "4c", 0, 0.8392, 0.25], ["C", "8f", 0, 0.0909, 0.1223], ["C", "8f", 0, 0.3612, 0.0403]], "relaxed_in": "r²SCAN", "starting_structure": "a calculated one from the Alexandria database"}, "values": {"filled_shells": {"Ti 3d": {"electrons_per_atom": 2.8, "centre_eV": -2.62, "lower_mark_eV": null, "upper_mark_eV": -0.5}, "Si 3p": {"electrons_per_atom": 3.1, "centre_eV": -2.96, "lower_mark_eV": -5.2, "upper_mark_eV": -1.5}, "C 2p": {"electrons_per_atom": 3.4, "centre_eV": -3.24, "lower_mark_eV": -4.9, "upper_mark_eV": -1.9}}, "states_at_the_fermi_level_per_eV_per_atom": 0.3, "mean_states_per_eV_per_atom_in_ranges_from_the_fermi_level": {"−1.5 to 0 eV": 0.32, "−0.3 to 0 eV": 0.37, "0 to 0.3 eV": 0.27, "0 to 1.5 eV": 0.4}, "shares_at_the_fermi_level_percent": {"Ti 3d": 87, "C 2p": 6, "Si 3p": 3, "the rest": 5}, "states_at_the_fermi_level_per_eV_per_atom_of_its_element": {"Ti 3d": 0.48, "Si 3p": 0.1, "C 2p": 0.049}}, "ground_state": {"method": "r²SCAN", "program": "our DFT code", "energy_above_hull_meV_per_atom": 3, "magnetic_order": "none"}, "notes_on_the_results": {"notes": ["Part of Ti 3d lies far down, among the s bands, which pull its lower mark down to −7.1 eV, so that isn't given as a value.", "Within 1.5 eV of the Fermi level the density of states, per eV and atom and averaged over about 0.1 eV, is highest (0.54) at +0.75 eV. Within 1.5 eV of the Fermi level it is lowest (0.17) at −1.40 eV."]}, "run_times": {"this_property": ["Our DFT code, r²SCAN single point with density of states (22 atoms, 432 k-points, 1,936-point k-mesh for the density of states): 69 s on 16 vCPUs (AMD EPYC)."]}}